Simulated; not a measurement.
{"material": "P6₃/mmc V₂GaC(0001) on Fm-3m LuS(100)", "family": "joints between two conductors", "design": {"substrate": "LuS", "film": "V2GaC", "fit": 1}, "method": "One abrupt interface between two stoichiometric slabs in vacuum, at 0 K, with the film strained to the substrate. Indices are on the axes of each space group's standard setting. Each crystal was relaxed beforehand in r²SCAN+rVV10 in VASP. The learned potential PET-MAD ranked its faces and endings, and with D3 chose the arrangement, and but for magnetic metals and some other magnets set the film's thinning and inner displacements and each slab's far face, which DFT holds as they are. r²SCAN+rVV10 in our DFT code (PAW, 480 eV, dipole correction) relaxed up to 6 Å on each side of the interface, and the same atoms of each slab alone, for up to three pairs of endings. The values are those of the pair with the highest work of separation less the cost of its two cuts, which is the potential's less what the bare slabs gain in DFT.", "check_against_measurements": {"summary": "The works were compared with published values for 30 pairs. The 6 pairs of solid elements, whose values rest on estimated surface energies, were 0.27 J/m² off (root mean square), but the 24 of a metal on a carbide, nitride or boride, mostly measured as liquid drops and then raised by 28% (the median by which the solid metals' calculated surface energies exceed their liquids' measured surface tensions), were 1.3 J/m² too high on average, and their differences hardly beat predicting none (1.15 against 1.26 J/m²). The work functions of 41 faces, nearly all of elements, were 0.31 eV off, and 0.11 eV too low on average. Works between other compounds, and the distance, are unchecked. About a fifth of the library was added after this comparison: most of its magnets, ordered alloys and semimetals, every crystal of over 24 atoms, and those with Pr, Nd or a noble gas.", "properties": {"work of separation": {"bar": "missed, with an error in a change of 1.18 J/m², against a bar of 0.45 and 1.44 for predicting no change", "least_change_taken_as_resolved": "1.45 J/m²"}, "contact potential": {"bar": "missed, with an error in a change of 0.41 eV, against a bar of 0.30 and 0.82 for predicting no change", "least_change_taken_as_resolved": "0.45 eV"}}}, "known_limit": "Where our DFT code holds a lanthanide's 4f shell in the core, it uses pslibrary's PAW files with an added f projector. That projector was set by agreement with VASP, so a repeat in VASP isn't wholly independent.", "warnings": ["The 4f electrons of Lu are held in the core, as for a trivalent atom, by pslibrary's PAW files with an added f projector that was set by agreement with VASP.", "Nothing tests how far the two crystals would react in time, or whether this interface could be grown. Other faces, endings or oxygen contents can give very different values."], "substrate": {"formula": "LuS", "space_group": "Fm-3m", "lattice_lengths_A": [5.339, 5.339, 5.339], "face": "(100)", "cells_in_the_ending": 1, "outer_planes_before_relaxing": "LuS, LuS at 2.7 Å", "on_the_relaxed_bare_face": "each element's outermost atom lies at a depth of 0.0 Å for S and 0.4 Å for Lu", "bare_work_function_eV": 2.44}, "film": {"formula": "V2GaC", "space_group": "P6_3/mmc", "lattice_lengths_A": [2.912, 2.912, 12.758], "face": "(0001)", "cells_in_the_ending": 1, "outer_planes_before_relaxing": "V, C at 1.1 Å, V at 2.2 Å", "on_the_relaxed_bare_face": "each element's outermost atom lies at a depth of 0.0 Å for V, 1.0 Å for C and 4.3 Å for Ga", "note": "The lattice lengths are the unstrained crystal's, and the bare levels the strained film's.", "bare_work_function_eV": 4.87}, "fit": "12 cells of V₂GaC(0001) on 6 of LuS(100), with [11-20] along [01-3], in 85.5 Å² and 156 atoms; the film is strained by +1.9% and −4.8% in the plane and +1.1% along its normal", "values": {"work_of_separation_J_per_m2": 2.49, "shortest_distance_across_A": 2.44, "contact_potential_eV": 2.43}, "standard_errors": {}, "definitions": {"work_of_separation_J_per_m2": "The energy to part the interface into two relaxed slabs, with the film still strained.", "shortest_distance_across_A": "The shortest distance between an atom of the substrate and one of the film.", "contact_potential_eV": "The film's work function less the substrate's, on the bare faces that join."}, "search": ["the learned potential PET-MAD, with D3's dispersion, relaxed 32 placings of 2 pairs of endings, and has a work of separation of 2.92 J/m² for this one", "LuS ends, before relaxing and in one cell of its face, in LuS, LuS at 2.7 Å", "V₂GaC ends, before relaxing and in one cell of its face, in V, C at 1.1 Å, V at 2.2 Å"], "other_endings": ["in the same DFT with V₂GaC ending in Ga, V at 2.1 Å, which ranks 0.48 J/m² behind: contact potential +2.01 eV and work of separation 2.01 J/m², with a bare work function of 4.45 eV for V₂GaC and Ga–Lu nearest across (its joined cell's furthest atom, of Ga, moved 1.08 Å)"], "bonding": "shortest distance across 2.44 Å (V–S, the film's atom first); contacts within 1.17 times their covalent radii and 0.7 Å of both atoms' shortest: V–S 12.9 per nm² at 2.44–3.02 Å, V–Lu 14.0 per nm² at 2.70–3.16 Å", "structure": {"cell_A": [[3.776, 7.551, 0.0], [-7.551, 7.551, 0.0], [0.0, 0.0, 38.4]], "symbols": "Lu S Lu S Lu S Lu S Lu S Lu S Lu S Lu S Lu S Lu S Lu S Lu S Lu S Lu S Lu S Lu S Lu S Lu S Lu S Lu S Lu S Lu S Lu S Lu S Lu S Lu S Lu S Lu S Lu S Lu S Ga V C V Ga V C V Ga V C V Ga V C V Ga V C V Ga V C V Ga V C V Ga V C V Ga V C V Ga V C V Ga V C V Ga V C V Ga V C V Ga V C V Ga V C V Ga V C V Ga V C V Ga V C V Ga V C V Ga V C V Ga V C V Ga V C V Ga V C V Ga V C V", "substrate_atoms": 60, "positions_from_the_learned_potential_A": [[0.0, 11.32, 7.45], [-1.89, 5.66, 7.13], [-1.89, 5.66, 9.95], [-3.78, 3.78, 10.01], [-3.78, 3.78, 12.65], [-1.89, 5.66, 12.65], [-1.89, 5.66, 15.37], [-0.01, 11.33, 15.33], [0.01, 11.31, 18.06], [-1.89, 5.67, 18.05], [-3.77, 7.55, 7.45], [-1.89, 9.44, 7.13], [-1.89, 9.44, 9.95], [-3.78, 7.55, 10.01], [-3.78, 7.55, 12.65], [-1.89, 9.44, 12.65], [-1.89, 9.44, 15.36], [-3.79, 7.56, 15.27], [-3.76, 7.51, 17.88], [-1.91, 9.47, 18.02], [-3.77, 11.32, 7.45], [-5.66, 5.66, 7.13], [-5.66, 5.66, 9.95], [-3.78, 11.33, 10.01], [-3.78, 11.33, 12.65], [-5.66, 5.66, 12.65], [-1.9, 13.22, 15.38], [-3.78, 11.32, 15.28], [-3.85, 11.36, 17.9], [-1.91, 13.22, 18.09], [-3.77, 15.1, 7.45], [-5.66, 9.44, 7.13], [-5.66, 9.44, 9.95], [-0.0, 0.0, 10.01], [0.0, 0.0, 12.65], [-5.66, 9.44, 12.65], [-5.67, 9.45, 15.43], [3.77, 7.55, 15.28], [0.01, 0.04, 17.91], [-5.63, 9.42, 18.23], [0.0, 3.77, 7.45], [1.89, 5.66, 7.13], [1.89, 5.66, 9.95], [-0.0, 3.78, 10.01], [0.0, 3.78, 12.65], [1.89, 5.66, 12.65], [1.89, 5.66, 15.41], [-0.0, 3.78, 15.31], [0.02, 3.74, 17.96], [1.86, 5.72, 18.48], [0.0, 7.55, 7.45], [-1.89, 1.89, 7.13], [-1.89, 1.89, 9.95], [-0.0, 7.55, 10.01], [0.0, 7.55, 12.65], [-1.89, 1.89, 12.65], [1.88, 9.44, 15.31], [-0.0, 7.54, 15.27], [-0.06, 7.61, 17.9], [1.87, 9.41, 17.9], [-0.94, 5.68, 31.27], [-0.85, 4.0, 29.16], [0.53, 4.84, 28.04], [-0.93, 5.69, 26.92], [-0.81, 4.02, 24.82], [-0.93, 5.74, 22.73], [0.52, 4.83, 21.63], [-0.91, 4.01, 20.6], [-2.52, 8.2, 31.27], [-2.42, 6.51, 29.16], [-1.04, 7.36, 28.04], [-2.5, 8.21, 26.92], [-2.4, 6.56, 24.82], [-2.5, 8.21, 22.63], [-1.04, 7.36, 21.51], [-2.4, 6.45, 20.4], [-4.09, 10.72, 31.27], [-3.99, 9.03, 29.16], [-2.62, 9.88, 28.04], [-4.07, 10.72, 26.92], [-3.97, 9.04, 24.79], [-4.07, 10.71, 22.67], [-2.63, 9.88, 21.51], [-4.05, 9.08, 20.41], [1.89, 5.68, 31.27], [1.99, 4.0, 29.16], [-4.19, 12.39, 28.04], [1.9, 5.69, 26.92], [-5.53, 11.56, 24.81], [1.91, 5.7, 22.72], [-4.18, 12.38, 21.59], [1.98, 4.05, 20.44], [-2.2, 3.17, 31.27], [1.67, 9.03, 29.16], [-0.73, 2.33, 28.04], [-2.19, 3.17, 26.92], [1.7, 9.03, 24.81], [-2.17, 3.13, 22.74], [-0.72, 2.32, 21.56], [1.67, 9.1, 20.33], [-3.78, 5.68, 31.27], [-3.68, 4.0, 29.16], [-2.3, 4.84, 28.04], [-3.76, 5.69, 26.92], [-3.66, 4.02, 24.82], [-3.77, 5.76, 22.73], [-2.32, 4.87, 21.68], [-3.7, 3.98, 20.72], [-5.35, 8.2, 31.27], [-5.25, 6.51, 29.16], [-3.88, 7.36, 28.04], [-5.33, 8.21, 26.92], [-5.24, 6.56, 24.82], [-5.33, 8.2, 22.65], [-3.87, 7.37, 21.49], [-5.26, 6.47, 20.41], [0.63, 3.17, 31.27], [0.73, 1.48, 29.16], [-5.45, 9.88, 28.04], [0.65, 3.17, 26.92], [-6.8, 9.04, 24.8], [0.67, 3.15, 22.69], [-5.45, 9.9, 21.55], [0.75, 1.51, 20.42], [0.32, 8.2, 31.27], [0.41, 6.51, 29.16], [1.79, 7.36, 28.04], [0.33, 8.21, 26.92], [0.44, 6.55, 24.82], [0.33, 8.19, 22.66], [1.79, 7.39, 21.53], [0.45, 6.46, 20.48], [-1.26, 10.72, 31.27], [-1.16, 9.03, 29.16], [0.21, 9.88, 28.04], [-1.24, 10.72, 26.92], [-1.14, 9.03, 24.8], [-1.27, 10.69, 22.73], [0.22, 9.83, 21.6], [-1.16, 9.05, 20.38], [-2.83, 13.24, 31.27], [-2.73, 11.55, 29.16], [-1.36, 12.39, 28.04], [-2.82, 13.24, 26.92], [-2.72, 11.57, 24.81], [-2.82, 13.28, 22.71], [-1.37, 12.43, 21.67], [-2.66, 11.58, 20.5], [-0.63, 0.65, 31.27], [3.24, 6.51, 29.16], [-6.71, 7.36, 28.04], [-0.61, 0.66, 26.92], [3.27, 6.55, 24.81], [-0.62, 0.66, 22.66], [-6.71, 7.37, 21.53], [3.2, 6.47, 20.49]], "relaxed_positions_A": [[0.0, 11.32, 7.45], [-1.89, 5.66, 7.13], [-1.89, 5.66, 9.95], [-3.78, 3.78, 10.01], [-3.78, 3.78, 12.65], [-1.89, 5.66, 12.65], [-1.84, 5.64, 15.44], [0.01, 11.32, 15.33], [0.05, 11.3, 18.04], [-1.8, 5.61, 18.13], [-3.77, 7.55, 7.45], [-1.89, 9.44, 7.13], [-1.89, 9.44, 9.95], [-3.78, 7.55, 10.01], [-3.78, 7.55, 12.65], [-1.89, 9.44, 12.65], [-1.9, 9.43, 15.38], [-3.77, 7.52, 15.26], [-3.7, 7.47, 17.88], [-1.87, 9.43, 17.97], [-3.77, 11.32, 7.45], [-5.66, 5.66, 7.13], [-5.66, 5.66, 9.95], [-3.78, 11.33, 10.01], [-3.78, 11.33, 12.65], [-5.66, 5.66, 12.65], [-1.9, 13.18, 15.42], [-3.76, 11.31, 15.28], [-3.86, 11.28, 17.9], [-1.89, 13.18, 18.09], [-3.77, 15.1, 7.45], [-5.66, 9.44, 7.13], [-5.66, 9.44, 9.95], [-0.0, 0.0, 10.01], [0.0, 0.0, 12.65], [-5.66, 9.44, 12.65], [-5.64, 9.44, 15.48], [3.8, 7.53, 15.27], [0.02, -0.0, 17.9], [-5.59, 9.3, 18.27], [0.0, 3.77, 7.45], [1.89, 5.66, 7.13], [1.89, 5.66, 9.95], [-0.0, 3.78, 10.01], [0.0, 3.78, 12.65], [1.89, 5.66, 12.65], [1.91, 5.63, 15.47], [0.02, 3.76, 15.28], [0.11, 3.65, 17.92], [1.87, 5.69, 18.47], [0.0, 7.55, 7.45], [-1.89, 1.89, 7.13], [-1.89, 1.89, 9.95], [-0.0, 7.55, 10.01], [0.0, 7.55, 12.65], [-1.89, 1.89, 12.65], [1.93, 9.43, 15.35], [0.02, 7.54, 15.26], [-0.0, 7.61, 17.87], [1.91, 9.41, 17.92], [-0.97, 5.71, 31.26], [-0.88, 4.02, 29.15], [0.5, 4.86, 28.03], [-0.96, 5.71, 26.91], [-0.8, 4.04, 24.81], [-0.96, 5.73, 22.73], [0.48, 4.85, 21.61], [-0.95, 4.04, 20.55], [-2.55, 8.22, 31.26], [-2.45, 6.54, 29.15], [-1.07, 7.38, 28.03], [-2.53, 8.23, 26.91], [-2.39, 6.59, 24.81], [-2.52, 8.24, 22.63], [-1.07, 7.37, 21.5], [-2.44, 6.47, 20.43], [-4.12, 10.74, 31.26], [-4.02, 9.05, 29.15], [-2.65, 9.9, 28.03], [-4.1, 10.74, 26.91], [-3.95, 9.07, 24.79], [-4.1, 10.73, 22.69], [-2.65, 9.89, 21.51], [-4.08, 9.07, 20.41], [1.86, 5.71, 31.26], [1.96, 4.02, 29.15], [-4.22, 12.42, 28.03], [1.87, 5.71, 26.91], [-5.53, 11.58, 24.8], [1.87, 5.71, 22.73], [-4.22, 12.4, 21.61], [1.95, 4.07, 20.45], [-2.23, 3.19, 31.26], [1.64, 9.05, 29.15], [-0.76, 2.35, 28.03], [-2.22, 3.19, 26.91], [1.71, 9.06, 24.8], [-2.2, 3.15, 22.74], [-0.76, 2.34, 21.53], [1.64, 9.1, 20.33], [-3.8, 5.71, 31.26], [-3.71, 4.02, 29.15], [-2.33, 4.86, 28.03], [-3.79, 5.71, 26.91], [-3.64, 4.05, 24.81], [-3.8, 5.77, 22.74], [-2.36, 4.89, 21.68], [-3.76, 3.98, 20.72], [-5.38, 8.22, 31.26], [-5.28, 6.54, 29.15], [-3.91, 7.38, 28.03], [-5.36, 8.23, 26.91], [-5.23, 6.59, 24.82], [-5.36, 8.23, 22.67], [-3.91, 7.38, 21.51], [-5.29, 6.49, 20.41], [0.6, 3.19, 31.26], [0.7, 1.5, 29.15], [-5.48, 9.9, 28.03], [0.62, 3.19, 26.91], [-6.79, 9.08, 24.79], [0.62, 3.18, 22.69], [-5.49, 9.92, 21.55], [0.71, 1.52, 20.42], [0.29, 8.22, 31.26], [0.38, 6.54, 29.15], [1.76, 7.38, 28.03], [0.3, 8.23, 26.91], [0.44, 6.57, 24.81], [0.3, 8.21, 22.65], [1.76, 7.39, 21.51], [0.41, 6.47, 20.47], [-1.29, 10.74, 31.26], [-1.19, 9.05, 29.15], [0.18, 9.9, 28.03], [-1.27, 10.74, 26.91], [-1.12, 9.06, 24.8], [-1.28, 10.71, 22.74], [0.19, 9.83, 21.59], [-1.2, 9.08, 20.35], [-2.86, 13.26, 31.26], [-2.76, 11.57, 29.15], [-1.39, 12.42, 28.03], [-2.84, 13.26, 26.91], [-2.71, 11.6, 24.81], [-2.86, 13.29, 22.73], [-1.41, 12.47, 21.68], [-2.72, 11.6, 20.53], [-0.66, 0.67, 31.26], [3.21, 6.54, 29.15], [-6.74, 7.38, 28.03], [-0.64, 0.68, 26.91], [3.26, 6.59, 24.81], [-0.65, 0.68, 22.66], [-6.74, 7.38, 21.53], [3.19, 6.48, 20.49]], "largest_force_eV_per_A": 0.045}, "run_times": ["structure search with the learned potential PET-MAD and D3 (156 atoms): 168 s on 16 vCPUs (AMD EPYC).", "r²SCAN+rVV10 relaxation of a slab in our DFT code, 3 runs (60 to 156 atoms): 139 to 2,151 s each on 16 vCPUs (AMD EPYC, Intel Xeon).", "r²SCAN+rVV10 single point of a slab in our DFT code, 3 runs (60 to 156 atoms): 110 to 5,321 s each on 16 vCPUs (AMD EPYC, Intel Xeon).", "r²SCAN+rVV10 relaxation of a slab in our DFT code, 2 runs (96 atoms): 70 to 194 s each on 16 vCPUs (Intel Xeon).", "r²SCAN+rVV10 single point of a slab in our DFT code, 2 runs (96 atoms): 81 to 230 s each on 16 vCPUs (Intel Xeon)."]}